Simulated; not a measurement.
{"formula": "Sn2GeF6", "space_group": "P-1", "property": "lattice thermal conductivity", "of": {"temperature_K": 300}, "method": {"name": "the phonons' Boltzmann equation with three-phonon, four-phonon and isotope scattering, and wave-like tunnelling between branches, on forces from r²SCAN", "program": "The DFT code, phono3py 4.13 and FourPhonon 1.3, with our own scripts for the force constants", "known_error": "In our tests near 300 K, some in PBEsol, crystals that were too anharmonic for this method or had imaginary modes came out at 0.3 to 4 times the measured value."}, "notes": ["Sn and Ge are ordered here on sites with like surroundings, over which a real sample may mix them at random. The conductivity is the ordered model's. Scattering by disorder is left out, so the disordered alloy's may be several times lower, above all where it mixes unlike masses.", "An element's sites are numbered in the order in which the structure lists them.", "Wavevectors q are in the reciprocal axes of the conventional cell.", "The values leave out spin–orbit coupling.", "The remaining notes are on the crystal's structure and ground state.", "The gap of a halide in r²SCAN is typically 25 to 35% too narrow, by our tests."], "caution": "Some of these results are doubtful; see the notes after them.", "structure": {"cell": {"a": 6.992, "b": 7.176, "c": 7.226, "alpha": 86.64, "beta": 85.49, "gamma": 62.11}, "sites": [["Sn", "2i", 0.0809, 0.0355, 0.2592], ["Sn", "2i", 0.4148, 0.3654, 0.2692], ["Ge", "2i", 0.2606, 0.2751, 0.8008], ["F", "2i", 0.1266, 0.3499, 0.2736], ["F", "2i", 0.1751, 1.0119, 0.5245], ["F", "2i", 0.2286, 0.6901, 0.2856], ["F", "2i", 0.3252, 0.442, 0.9493], ["F", "2i", 0.3317, 0.3984, 0.5909], ["F", "2i", 0.4404, 0.9372, 0.1949]], "relaxed_in": "r²SCAN", "starting_structure": "a calculated one from the Alexandria database"}, "values": {"conductivity_W_per_m_K": null}, "ground_state": {"method": "r²SCAN", "program": "dft", "energy_above_hull_meV_per_atom": 34, "magnetic_order": "none"}, "notes_on_the_results": {"notes": ["The conductivity isn't settled, since at 300 K the calculated widths of its phonons are on average 13.6% of their frequencies, and we trust this perturbation theory only up to 8%. The fitted force constants give no imaginary phonon.", "The solution itself came to 0.70 W/(m K), as a mean over directions. That and the figures below may be far off, and count as no values. In our tests, crystals that were too anharmonic mostly came out at 0.4 to 0.9 times their measured conductivities, but CuI at 4 times. The force constants were fitted to the forces in 142 randomly displaced supercells, with Born charges found by perturbation theory with r²SCAN.", "By direction, the solution came to 0.60 W/(m K) along a, 0.75 along b and 0.77 along c, and its principal values are 0.55, 0.74 and 0.81. The lowest lies 23° from the normal to b and c.", "The heat capacity is 2.11 MJ/(m³ K). In displacements as large as classical thermal motion's, the cubic forces are 23% of the harmonic ones. The strongest bonds set that figure, which says little of a loosely held atom. Over all the modes, most of which carry little heat, the phonons' widths are on average 13.6% of their frequencies. Four-phonon collisions make 24% of the scattering of those that carry the heat.", "Half of the heat is carried by phonons below 28 cm⁻¹, and nine tenths below 387, in a spectrum that reaches 551 and whose widest gap runs from 296 to 346. Half is carried by free paths of over 2.9 nm, in modes that hold 1.3% of the heat capacity. Half is carried by phonons that are faster than 1.4 km/s, and half by those that live longer than 2.1 ps. These medians follow whichever modes still carry the heat, so more scattering can raise them.", "By frequency, in steps of 50 cm⁻¹ from zero, the shares of the heat are 67, 9, 5, 4, 3, 0, 0, 3, 3 and 5%, with 2% above 500. By branch, counted from the lowest at each wavevector, the first 6 carry 24, 20, 19, 2, 2 and 2%, and the other 48 together 32%.", "These are the 8 modes with the largest shares of the heat on this mesh of 441 wavevectors, each with its number of equivalent wavevectors, its frequency, speed and lifetime, and their joint share: branch 1 at q = (0, 0, 1/7), ×2, 5 cm⁻¹, 1.7 km/s, 23 ps, 2.5%; branch 3 at q = (0, 1/7, 0), ×2, 21 cm⁻¹, 2.6 km/s, 8.1 ps, 2.2%; branch 3 at q = (1/9, 1/7, 0), ×2, 19 cm⁻¹, 2.6 km/s, 7.2 ps, 1.9%; branch 2 at q = (1/9, 1/7, 0), ×2, 11 cm⁻¹, 1.6 km/s, 16 ps, 1.7%; branch 2 at q = (0, 0, 1/7), ×2, 10 cm⁻¹, 1.6 km/s, 16 ps, 1.5%; branch 3 at q = (1/9, 0, 0), ×2, 13 cm⁻¹, 2.2 km/s, 8.3 ps, 1.4%; branch 3 at q = (0, 0, 1/7), ×2, 21 cm⁻¹, 2.7 km/s, 4.7 ps, 1.4%; branch 1 at q = (0, 1/7, 0), ×2, 8 cm⁻¹, 1.4 km/s, 16 ps, 1.2%. The modes nearest Γ also stand for the longer waves that the mesh misses, so their shares, and those of the lowest frequencies, depend on the mesh. The four-phonon rates are sampled at random, so the lifetime and share of a mode that is scattered mostly that way can be far off.", "It would be 14% higher without four-phonon scattering, the same with one isotope of each element, and the same by relaxation times, which treat every collision as resisting the flow. Tunnelling between modes gives 60% of it, or 0.42 W/(m K), which is left out of the shares of the heat above. Our own correction for the longest sound waves, which phono3py's mesh samples poorly, gives 5% of the conductivity. In grains of 100 nm, whose walls scatter every phonon, it is 0.68 W/(m K), or 97% as much. That includes 0.42 W/(m K) of tunnelling, which was calculated again with the walls' scattering added to the modes' widths. Of the heat in those grains, tunnelling aside, half is carried below 30 cm⁻¹ and nine tenths below 397, and the lowest three branches carry 60%. With tunnelling, the conductivity within such a grain is 0.58 W/(m K) along a, 0.72 along b and 0.75 along c. Tunnelling isn't calculated again for the mean values without four-phonon scattering and with one isotope of each element, but is held at 0.42 W/(m K).", "By the fitted force constants, the lowest optical mode at Γ is 41 cm⁻¹, moving the atoms mostly along a, with 68% of its kinetic energy on Sn (40% on Sn1 and 28% on Sn2), 21% on F (10% on F6) and 11% on Ge; and the lowest mode of the waves that double the cell, at q = (0, 0, 1/2), is 8 cm⁻¹, with 53% of its kinetic energy on Sn (29% on Sn1 and 23% on Sn2), 29% on F and 18% on Ge. Under 40 cm⁻¹ the fit can be off by tens of cm⁻¹, and can hide a weak instability. A mode can be low because its atoms are heavy, so these shares needn't show which atom is held most loosely.", "At 300 K its phonons are strongly damped. Heat then also shifts their frequencies, which is left out, and can change the value by a third or more.", "In its harmonic spectrum, by frozen waves, a mode at Γ or on the zone's boundary is too soft, beside the calculation's noise, to be sure of its frequency or that it's real."]}, "run_times": {"this_property": ["Drawing of randomly displaced supercells: 2 s on 4 vCPUs (AMD EPYC).", "r²SCAN single point, 118 runs: from 8 s (72 atoms, 4 k-points) to 28 s (90 atoms, 2×2×2 k-mesh) on 16 vCPUs (AMD EPYC), summing to 23 min.", "r²SCAN single point, 28 runs: from 13 s (54 atoms, 2 k-points) to 23 s (54 atoms, 4 k-points) on 4 vCPUs (AMD EPYC), summing to 8.6 min.", "r²SCAN DFPT permittivity and Born charges with their ground state (18 atoms, 36 k-points, further k-points of its own for the field's response): 26 s on 16 vCPUs (AMD EPYC).", "phono3py and FourPhonon, phonon Boltzmann transport with three-phonon scattering and randomly sampled four-phonon processes, after a fit of force constants to given forces (18 atoms, 441 three-phonon q-points): 15 min on 16 vCPUs (AMD EPYC).", "Together these used 11 vCPU-hours."]}}